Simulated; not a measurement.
{"formula": "Sr2Rh3Ge2", "space_group": "Pmma", "property": "orbital make-up of the electronic states", "method": {"name": "r²SCAN, with Löwdin's projections of the states", "program": "our DFT code", "known_error": "In our tests on 61 crystals, our DFT code and VASP agreed within 0.05 eV on a centre and 1 point on a share nine times in ten, but another choice of orbitals often changes a share by 10 to 60% of itself, and typically moves a centre by 0.1 eV, or by 0.3 for an early metal's d and 0.7 for a metal's p."}, "notes": ["Our DFT code projects the states on free atoms' orbitals, made orthogonal by Löwdin's method, and our own script averages over energy, so counts and shares are approximate.", "A shell's centre is the mean energy of the middle 80% of its filled states, over all its element's atoms, and its marks are the means around their 10% and 90% points. Its count includes its share of the bonds, so a formally empty shell has one too.", "Energies are from the Fermi level, and states are counted down to −12 eV, or −17 for Ge 4s and Ge 4p. A shell may have gaps between its marks, so its centre is a mean and needn't be a level. Weight in a distant band can pull a mark far out, and the centre too.", "Densities of states are of both spins, and are converged to about 5%, except beside narrow peaks and in dips. Those at the Fermi level are averaged over about 0.1 eV, so beside a steep edge they take in its tail.", "The rest of the states lies in shells that aren't named, such as most elements' outer s, or in no orbital, as between the atoms. Most metals' empty p shells aren't projected on, so their neighbours' counts and shares take in part of that weight.", "The empty d shell of Sr is projected on for the shares, and not for the counts.", "The d shell of Sr is wide enough to take in part of the neighbours' states, so its weight at the Fermi level can be too high."], "structure": {"cell": {"a": 10.074, "b": 4.111, "c": 7.345}, "sites": [["Sr", "2a", 0, 0, 0], ["Sr", "2f", 0.25, 0.5, 0.3469], ["Rh", "2e", 0.25, 0, 0.6925], ["Rh", "4j", 0.0613, 0.5, 0.6691], ["Ge", "2c", 0, 0, 0.5], ["Ge", "2f", 0.25, 0.5, 0.8778]], "relaxed_in": "r²SCAN", "starting_structure": "a calculated one, made by putting other elements into a structure from the Materials Project or the Crystallography Open Database and relaxing it with the learned potential PET-OMat"}, "values": {"filled_shells": {"Rh 4d": {"electrons_per_atom": 8.6, "centre_eV": -2.26, "lower_mark_eV": -4.2, "upper_mark_eV": -0.8}, "Ge 4s": {"electrons_per_atom": 1.5, "centre_eV": -8.94, "lower_mark_eV": -9.7, "upper_mark_eV": -4.6}, "Ge 4p": {"electrons_per_atom": 3.1, "centre_eV": -3.07, "lower_mark_eV": -4.7, "upper_mark_eV": -0.7}}, "states_at_the_fermi_level_per_eV_per_atom": 0.5, "mean_states_per_eV_per_atom_in_ranges_from_the_fermi_level": {"−1.5 to 0 eV": 1.0, "−0.3 to 0 eV": 0.5, "0 to 0.3 eV": 0.53, "0 to 1.5 eV": 0.53}, "shares_at_the_fermi_level_percent": {"Rh 4d": 42, "Ge 4p": 29, "Sr 4d": 16, "Ge 4s": 2, "the rest": 10}, "states_at_the_fermi_level_per_eV_per_atom_of_its_element": {"Sr 4d": 0.29, "Rh 4d": 0.49, "Ge 4s": 0.037, "Ge 4p": 0.51}}, "ground_state": {"method": "r²SCAN", "program": "our DFT code", "energy_above_hull_meV_per_atom": 70, "magnetic_order": "none"}, "notes_on_the_results": {"notes": ["Within 1.5 eV of the Fermi level the density of states, per eV and atom and averaged over about 0.1 eV, is highest (1.61) at −1.20 eV. Within 1.5 eV of the Fermi level it is lowest (0.35) at +0.50 eV."]}, "run_times": {"this_property": ["Our DFT code, r²SCAN single point with density of states, 2 runs (14 atoms, 180 k-points, 1,008-point k-mesh for the density of states): 67 to 69 s each on 16 vCPUs (Intel Xeon).", "Of these, the runs added for the analysis of the shells (methods run: r²SCAN) used 18 vCPU-minutes.", "Of these, the runs added for the analysis of the Fermi level (methods run: r²SCAN) used 18 vCPU-minutes.", "A calculation may also rest on runs that weren't added for it."]}}